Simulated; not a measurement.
{"formula": "Hf2ZrAs", "space_group": "Cmcm", "property": "relaxed structure and formation energy", "method": {"name": "r²SCAN", "program": "dft", "known_error": "On compounds other than oxides and halides in our tests, it missed measured formation enthalpies by 0.06 eV per atom and volumes by 1.6% on average. Its competing phases and elements may have used any of our builds. Put on one zero, their energies agreed within 0.13 meV per atom in nine of ten, but about one magnetic run in fifty ended in another state."}, "notes": ["A learned potential took the relaxation's first steps, and DFT finished it. No distortion of lower symmetry was looked for, except any that an order of spins or orbitals brings, so the crystal may be unstable against one.", "The values with spin–orbit coupling rest on a further run, with no atom moved. All the others leave it out.", "The hull is built from a list of measured and predicted phases of these elements, in the same method. Most of those were relaxed by a learned potential and then loosely by DFT, which in a few left the potential's cell as it was.", "In our tests the cohesive energies of 22 transition metals missed by 0.4 eV per atom on average, and a compound carries its elements' errors in proportion.", "The states at the Fermi level are averaged over about 0.1 eV.", "The formation energy is relative to hcp Hf, ω-Zr (lower in r²SCAN than its usual form) and black As (not its usual form).", "Our list of phases has no other structure of this formula, so none was compared."], "structure": {"cell": {"a": 3.623, "b": 10.508, "c": 8.552}, "sites": [["Hf", "8f", 0, 0.1366, 0.0396], ["Zr", "4c", 0, 0.4404, 0.25], ["As", "4c", 0, 0.7289, 0.25]], "relaxed_in": "r²SCAN", "before_relaxation": {"source": "a calculated one from the Alexandria database", "space_group": "Cmcm", "cell": {"a": 3.627, "b": 10.524, "c": 8.603}, "sites": [["Hf", "8f", 0, 0.1363, 0.0394], ["Zr", "4c", 0, 0.4406, 0.25], ["As", "4c", 0, 0.7288, 0.25]]}}, "values": {"formation_energy_eV_per_atom": -0.756, "energy_above_hull_meV_per_atom": 2, "cohesive_energy_eV_per_atom": 6.08, "band_gap_eV": 0.0, "states_at_fermi_level_per_eV_per_atom": 0.56, "unenhanced_sommerfeld_coefficient_mJ_per_K2_per_mol_of_atoms": 1.32, "density_g_per_cm3": 10.67, "volume_Å3_per_atom": 20.35, "magnetic_order": "none", "formation_energy_with_spin_orbit_eV_per_atom": -0.757, "band_gap_with_spin_orbit_eV": 0.0, "states_at_fermi_level_with_spin_orbit_per_eV_per_atom": 0.57, "dimensions_of_bonding": 3, "is_polar": false, "nearest_neighbours_Å": {"Hf–As": 2.73, "Zr–As": 2.87}, "neighbours": {"Hf": "3 As (2 at 2.73 and 1 at 2.85 Å), 6 Hf (3 at 2.95 to 3.07 and 3 at 3.60 to 3.62 Å) and 5 Zr (2 at 3.17, 2 at 3.28 and 1 at 3.66 Å)", "Zr": "3 As (2 at 2.87 and 1 at 3.03 Å), 10 Hf (4 at 3.17, 4 at 3.28 and 2 at 3.66 Å) and 2 Zr at 3.62 Å", "As": "6 Hf (4 at 2.73 and 2 at 2.85 Å) and 3 Zr (2 at 2.87 and 1 at 3.03 Å)"}, "lowest_mixture_of_other_formulas": [{"formula": "Hf3As", "space_group": "C2/c", "share_of_atoms": 0.667, "formation_energy_eV_per_atom": -0.719, "structure_is_from": "the Materials Project"}, {"formula": "Zr3As", "space_group": "P4_2/n", "share_of_atoms": 0.333, "formation_energy_eV_per_atom": -0.834, "structure_is_from": "the Materials Project"}], "energy_above_that_mixture_meV_per_atom": 2}, "notes_on_the_results": {"notes": ["Through its 3 As, Hf shares edges with 3 Hf and 1 Zr, and corners with 9 Hf (Hf–As–Hf 83 to 138°) and 7 Zr. Through its 3 As, Zr shares edges with 2 Hf, and corners with 14 Hf and 6 Zr (Zr–As–Zr 78 to 141°).", "The relaxed crystal is itself among the listed phases, one from Alexandria.", "No lower state came from starting with parallel or opposed spins."]}, "run_times": {"relaxation_and_ground_state": ["The learned potential PET-MAD, first guess at the structure, which DFT may not use (8 atoms): 12 s on 4 vCPUs (AMD EPYC).", "r²SCAN single point, 11 runs: from 7 s (8 atoms, 192 k-points, light settings) to 3.4 min (16 atoms, 96 k-points, spin-polarised, light settings) on 4 vCPUs, summing to 7.4 min.", "r²SCAN relaxation (8 atoms, 240 k-points, 7 steps): 30 s on 4 vCPUs (AMD EPYC).", "r²SCAN single point with band energies (8 atoms, 288 k-points, bands at 238 k-points): 81 s on 4 vCPUs (AMD EPYC 7R43).", "r²SCAN single point with density of states (8 atoms, 108 k-points, 864-point k-mesh for the density of states): 35 s on 4 vCPUs (Intel Xeon Platinum 8488C).", "r²SCAN+SOC single point with density of states (8 atoms, 108 k-points, 864-point k-mesh for the density of states): 57 s on 4 vCPUs (Intel Xeon 6975P-C).", "Together these used 44 vCPU-minutes."]}}